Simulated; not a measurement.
{"formula": "Cu2SiSe3", "space_group": "Cmc2_1", "property": "effective masses", "method": {"name": "r²SCAN without spin–orbit coupling or phonons, as the bare bands' conductivity masses, averaged over each edge's carriers at 300 K", "program": "The DFT code and BoltzTraP2 26.3.1"}, "notes": ["A carrier's mass is the harmonic mean over directions.", "The distance to the next band is the least at one k-point, among the states within 0.1 eV of the edge.", "Coordinates of k are in the reciprocal axes of the conventional cell.", "The remaining notes are on the crystal's structure and ground state.", "r²SCAN puts Cu's and Ag's filled d levels too high, so such a compound's gap is typically 0.6 to 1.1 eV too narrow, and can close."], "caution": "Some of these results are doubtful; see the notes after them.", "values": {"electron_mass_mₑ": 0.16, "electron_masses_by_direction_mₑ": {"along c": 0.11, "along a": 0.2, "along b": 0.23}, "electron_density_of_states_mass_mₑ": 0.16, "effective_density_of_conduction_states_at_300_K_per_cm3": 1.6e+18, "conduction_bottom_at": "Γ", "distance_to_the_next_conduction_band_eV": 0.58, "hole_mass_mₑ": 0.78, "hole_masses_by_direction_mₑ": {"along a": 0.63, "along b": 0.82, "along c": 0.99}, "hole_density_of_states_mass_mₑ": 1.2, "effective_density_of_valence_states_at_300_K_per_cm3": 3.4e+19, "valence_top_at": "near k = (1, 0.26, 0)", "distance_to_the_next_valence_band_eV": 0.01}, "structure": {"cell": {"a": 11.557, "b": 6.717, "c": 6.399}, "sites": [["Cu", "8b", 0.1627, 0.1639, 0], ["Si", "4a", 0, 0.3303, 0.4717], ["Se", "4a", 0, 0.3391, 0.8485], ["Se", "8b", 0.1639, 0.1739, 0.3731]], "relaxed_in": "r²SCAN", "starting_structure": "a calculated one from the Open Quantum Materials Database"}, "ground_state": {"method": "r²SCAN", "program": "dft", "energy_above_hull_meV_per_atom": 24, "magnetic_order": "none"}, "notes_on_the_results": {"notes": ["The gap of these bands, 0.91 eV, is well under HSE06's with spin–orbit coupling, 1.69, so a light band's mass is probably too light."], "on_the_method": {"known_error": "These bands' gap is far from HSE06's, which our tests don't cover, and a light band's mass can then be off by a factor of two or more."}}, "run_times": {"this_property": ["r²SCAN single point with band energies, 2 runs (12 atoms, 96 k-points): 20 s (bands at 1 k-point) and 39 s (bands at 47 k-points) on 4 vCPUs (AMD EPYC).", "r²SCAN single point with band energies, 5 runs (12 atoms, 96 k-points): from 14 s (bands at 81 k-points) to 34 s (bands at 320 k-points) on 16 vCPUs (AMD EPYC), summing to 2.0 min.", "BoltzTraP2, band interpolation and Boltzmann transport (12 atoms, 6 bands, 555 irreducible k-points): 22 s on 4 vCPUs (Intel Xeon).", "Together these used 37 vCPU-minutes."]}}